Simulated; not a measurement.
{"step": "Ni(CH2CHCH2)(Cp)* → Ni(cyclo[CCHCHCHCH])(CH2CHCH2)* + H*", "covered_by": "Cl*, 6 in the cell, or 5.2 a nm²", "abbreviations": {"Cp": "cyclopentadienyl, C5H5"}, "face": "NiSi(111)", "about": "Part of a network of reactions for the thermal atomic layer deposition of NiSi on itself. The slab was cut from the crystal at rev-vdW-DF2's lattice (a = 5.156, b = 3.364, c = 5.600 Å), and is 8.2 Å thick, with its lowest 57% of atoms held and Ni and Si outermost. In rev-vdW-DF2 it had the lowest surface energy, by only 1 to 3%, of 39 endings of 9 low-index faces that aren't polar, each in its smallest cell, at chemical potentials midway between those of the film's equilibria with its two neighbouring solids. In rev-vdW-DF2's tests of this slab with Cl, CO and an adatom, a finer k-mesh than the energies' moved an energy of adsorption by up to 0.01 eV (0.8%), a wider cell (where the site was the same) by 0.009 eV (0.7%), and more held layers by 0.03 eV (2.3%), where the percentages are of those energies' mean size.", "method": "Plane-wave PAW DFT in our DFT code. rev-vdW-DF2 made the structures and vibrations, from starts that learned potentials proposed, and r²SCAN+rVV10, optB88-vdW and RPBE are single points on those structures. optB88-vdW is close kin to rev-vdW-DF2, so their agreement shows little. RPBE has no dispersion, so it binds large fragments too weakly, to the slab and to each other. A star marks what is adsorbed. Energies are electronic, with no zero-point energy unless they say so. PET-MAD ran with D3 dispersion. The slab is Ni42Si48, with its lowest 51 atoms held, in a cell of 1.16 nm² by 27.5 Å, with a dipole correction. Its k-mesh is 2×2 shifted for structures and 3×3 shifted for energies, which are extrapolated from a Gaussian smearing of 0.2 eV. Each energy had a search for lower electronic states. rev-vdW-DF2's also tested for a magnet, and the other methods have spin only where it found one. In a bond or a structure the slab's atoms are marked (s) and the layer's (l), and z is from the slab's highest atom under the layer alone. Atoms count as bonded within 1.22 times the sum of their covalent radii plus 0.1 Å, and hollows of different stacking aren't told apart. Wavenumbers are with the slab held still, so by the reduced mass the stretch of a bond to one of its atoms is too low, by up to about half where that atom is much the lighter. The layer is held still too, so the stretch of a heavy atom's bond to one of its light atoms can be several times too low. The layer's copies are spectators, and whatever the equation names is added to them. Every structure has that same count, which stay whole on the slab but are arranged anew, and its energy is taken against the layer alone, as its own search arranged it, which needn't be the lowest way. What is added can squeeze the spectators into the rest of a small cell, which can cost more than on a wide face at this coverage. Only a metal atom that is added, bare or in a complex, may bond to spectators, and not if one of its ligands is their like. Any other bond to one counts as another species, and so as another step. Whether such a layer would form, or last at a process's temperature, isn't tested here. Each reactant and product is at its lowest found, in a cell of its own with the whole layer. But Ni(CH2CHCH2)(Cp)* was sought by landing the free molecule, so a lower form may lie behind a barrier. A path may pass through such a form, and the values still count from the given one.", "the_layer_alone_in_rev-vdW-DF2": {"copies_by_their_bonds": {"Cl to 1 Si": 6}}, "search": "The learned potential PET-MAD began 18 scans and 40 guesses with the bonds half made, tried tops in 112 further arrangements of the spectators, and refined the lowest. DFT tried 3 of its lowest paths, and a lower one may exist. Moves between sites, of the spectators too, are taken to be faster than the step.", "known_errors": ["Against 15 barriers of small molecules on Ru, Rh, Ir and NiAl, derived from measurements (three are those of functionals that match molecular beams, one of them RPBE), the mean absolute error was 0.41 eV (46% of the mean size) in rev-vdW-DF2, 0.50 (55%) in r²SCAN+rVV10, 0.35 (39%) in optB88-vdW and 0.16 (18%) in RPBE. On average rev-vdW-DF2 put the 7 from the gas 0.56 eV (77%) too low, the 5 splittings on the surface 0.29 eV (31%) too low and the 3 recombinations 0.28 eV (22%) too high. In rev-vdW-DF2, 29 differences between them of over 0.2 eV (0.87 on average) were 58% off, and 86% had the right sign. So rev-vdW-DF2 missed our pass mark (0.2 eV and 25%, with differences under 50% off and 85% right in sign). RPBE met it. Trends between faces are barely tested. No measured case had a halogen, a precursor or a large ligand, or was on Mo or a silicide.", "In all 26 whole reactions that were checked against tabulated enthalpies (of metal halides, carbonyls and RuO₄), all four methods put the way from the gaseous precursor to the film too far uphill, by a mean 1.6 to 1.9 eV a molecule (47% to 57% of the mean size). Their spread doesn't show this error, and how it's shared among the steps is unknown.", "That check is of clean faces. Among spectators only two values were checked, water's binding among O on Ru and CO's barrier to burning among O on Rh (with 0.44 of a layer, against the measured 0.5), and the mean absolute error was 0.18 eV (20% of the mean size) in rev-vdW-DF2, 0.33 (37%) in r²SCAN+rVV10, 0.18 (21%) in optB88-vdW and 0.27 (30%) in RPBE. These are too few for a pass.", "A lower arrangement may exist. A fragment that is no step's reactant has seldom had such a start.", "Of 161 random states and tops on covered faces, a search twice as long from another seed found one lower by over 0.1 eV for 29 (18%), by 1.12 eV at most, and only a higher one for 25. It found one for 1 of the 2 that had none.", "In 14 random cases with no spin in the narrower cells, VASP's r²SCAN+rVV10 gave the saddles' heights over their two ends within 0.008 eV of this program's on average (1.0% of their mean size), and 0.04 eV at worst."], "outcome": "The top is a saddle that was converged on DFT's forces, with a negative curvature along its mode. DFT relaxations from its two sides gave the structures before and after it. Those could stop at 0.05 eV/Å, so either may be a shelf and no true minimum.", "top_above_the_reactants_eV": {"covered": {"rev-vdW-DF2": 1.09, "r²SCAN+rVV10": 1.12, "optB88-vdW": 1.16, "RPBE": 1.71, "range": "0.62 eV, 49% of their mean size (0.07 eV without RPBE)"}, "clean": {"r²SCAN+rVV10": 1.18, "optB88-vdW": 1.17}}, "top_above_the_free_molecule_eV": {"covered": {"rev-vdW-DF2": 0.4, "r²SCAN+rVV10": 0.39, "optB88-vdW": 0.3, "RPBE": 1.99, "range": "1.69 eV, 219% of their mean size (0.10 eV without RPBE)", "signs": "agree"}, "clean": {"r²SCAN+rVV10": -0.97, "optB88-vdW": -0.87, "RPBE": 0.68}}, "rise_of_the_top_from_the_clean_face_eV": {"r²SCAN+rVV10": 1.36, "optB88-vdW": 1.17, "RPBE": 1.31, "signs": "agree"}, "rates": {"about": "By transition-state theory, at kT/h over the highest in free energy of the top and the two sides, with no tunnelling, diffusion or count of equivalent paths. Where two fragments meet, a constant is per site, and is to be multiplied by both coverages. The adsorbate's atoms vibrate harmonically on a rigid slab, with imaginary modes and those under 50 cm⁻¹ raised to that, which understates the entropy of what is loosely bound. They leave out the layer's own vibrations and the entropy of its arrangements. The products apart have no energy here, so no rise to them is counted.", "°C": [200, 300, 400], "forward": {"rev-vdW-DF2_zero_point_change_to_the_top_eV": -0.16, "rev-vdW-DF2_prefactor_over_the_top_at_300_°C_per_s": "3.3e+11", "log10_rate_constant_per_s": {"rev-vdW-DF2": [1.7, 3.4, 4.6], "r²SCAN+rVV10": [1.3, 3.1, 4.4], "optB88-vdW": [0.8, 2.7, 4.0], "RPBE": [-5.0, -2.1, 0.0], "range": [6.7, 5.5, 4.6], "range_without_RPBE": [0.9, 0.7, 0.6]}}, "from_the_gas": {"about": "Of an ideal gas that is trapped at every collision, and then either leaves or takes this step, on 15 sites a nm². It assumes a free way to where the path begins, which may be a ready hole in the layer, so the real chance may be orders of magnitude lower.", "collisions_per_site_and_s_at_10_Pa": [6300.0, 5700.0, 5300.0], "log10_chance_per_collision_if_the_way_in_is_free": {"rev-vdW-DF2": [-8.7, -8.0, -7.5], "r²SCAN+rVV10": [-8.6, -7.9, -7.4], "optB88-vdW": [-7.6, -7.1, -6.7], "RPBE": [-25.6, -22.0, -19.4], "range": [18.0, 14.9, 12.7], "range_without_RPBE": [1.1, 0.9, 0.8]}}}, "in_rev-vdW-DF2": {"apart": {"Ni(CH2CHCH2)(Cp)*": "it lies clear of the slab"}, "along_the_path": {"before": {"eV_against_the_top_on_the_structures_mesh": -0.1, "parting_C10–H11_Å": 1.16, "bonded": "C to 1 Si"}, "top": {"eV_against_the_top_on_the_structures_mesh": 0.0, "parting_C10–H11_Å": 1.43, "bonded": "C to 1 Si; H to 1 Si"}, "after": {"eV_against_the_top_on_the_structures_mesh": -0.46, "parting_C10–H11_Å": 2.53, "bonded": "C to 1 Si; H to 1 Si"}}, "at_the_top": {"bonds_to_the_slab_Å": {"C10–Si(s)": [1.93], "H11–Si(s)": [1.77]}, "own_bonds_Å": {"Ni1–C2": 2.01, "Ni1–C5": 1.96, "C2–C5": 1.41, "Ni1–C7": 2.0, "C5–C7": 1.42, "Ni1–C10": 2.33, "Ni1–C12": 2.08, "C10–C12": 1.46, "Ni1–C14": 2.04, "C12–C14": 1.43, "Ni1–C16": 2.05, "C14–C16": 1.43, "Ni1–C18": 2.09, "C10–C18": 1.47, "C16–C18": 1.42}, "bader_charge_e": -0.39, "bader_charges_e": {"Ni1": 0.57, "C2": -0.13, "C5": -0.07, "C7": -0.13, "C10": -0.68, "C12": -0.09, "C14": -0.09, "C16": -0.09, "C18": -0.11}, "work_function_eV": {"the_layer_alone": 5.55, "with_it": 4.24}, "wavenumbers_cm-1": "885i 44 64 71 73 99 113 154 229 232 321 352 360 374 400 455 520 567 603 708 749 786 808 818 832 869 889 897 903 915 919 969 1001 1004 1012 1024 1050 1104 1136 1199 1209 1251 1330 1373 1378 1386 1453 1478 3015 3018 3080 3099 3110 3113 3130 3143 3169", "to_the_nearest_spectators_Å": ["H6–Cl(l) 2.62", "H6–Cl(l) 2.72", "H13–Cl(l) 2.79"]}}, "notes": ["Ni(CH2CHCH2)(Cp)* is bound differently on the clean face (Ni to 1 Si; C to 1 Si), so the two faces' values are of unlike states.", "In RPBE the reactant lies above the free molecule at this structure, so barriers and rates from that state mean little there."], "run_times": ["a search for a fragment's layers with the learned potential PET-MAD (106 atoms): 2,197 s on 16 vCPUs (AMD EPYC).", "anneals by molecular dynamics, and relaxations with a learned potential, and not DFT (96 atoms): 116 s on one shared H100.", "relaxations with a learned potential, and not DFT (96 atoms): 2 s on one shared H100.", "rev-vdW-DF2 relaxation of a slab in our DFT code, 5 runs (96 atoms): 45 to 118 s each on 16 vCPUs (AMD EPYC).", "rev-vdW-DF2 single point on a slab in our DFT code, with a search for lower electronic states, 4 runs (96 to 115 atoms): 64 to 567 s each on 16 vCPUs (AMD EPYC, Intel Xeon).", "a search for a fragment's poses with the learned potential PET-MAD (109 atoms): 1,691 s on 16 vCPUs (AMD EPYC).", "a search for a step's saddles with the learned potential PET-MAD, 2 runs (109 to 115 atoms): 2,713 to 6,131 s each on 16 vCPUs (AMD EPYC).", "a search for a fragment's poses among spectators with the learned potential PET-MAD (115 atoms): 1,823 s on 16 vCPUs (Intel Xeon).", "rev-vdW-DF2 search for a saddle and its ends in our DFT code, with the learned potential PET-MAD choosing the steps (115 atoms): 1,424 s on 16 vCPUs (AMD EPYC).", "r²SCAN+rVV10 single point on a slab in our DFT code, with a search for lower electronic states, 2 runs (96 to 115 atoms): 183 to 233 s each on 16 vCPUs (AMD EPYC, Intel Xeon).", "optB88-vdW single point on a slab in our DFT code, with a search for lower electronic states, 2 runs (96 to 115 atoms): 66 to 155 s each on 16 vCPUs (AMD EPYC, Intel Xeon).", "RPBE single point on a slab in our DFT code, with a search for lower electronic states, 2 runs (96 to 115 atoms): 42 to 334 s each on 16 vCPUs (AMD EPYC, Intel Xeon).", "rev-vdW-DF2 force constants of an adsorbate by finite differences in our DFT code, 4 runs (115 atoms): 461 to 1,497 s each on 16 vCPUs (AMD EPYC, Intel Xeon)."]}